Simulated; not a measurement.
{"formula": "CrRhSbO6", "space_group": "P4_2nm", "property": "effective masses", "method": {"name": "r²SCAN+U without spin–orbit coupling or phonons, as the bare bands' conductivity masses, averaged over each edge's carriers at 300 K", "program": "The DFT code and BoltzTraP2 26.3.1"}, "notes": ["A carrier's mass is the harmonic mean over directions.", "The distance to the next band is the least at one k-point, among the states within 0.1 eV of the edge.", "A density-of-states mass is that of one band with both spins which would hold as many carriers.", "Spin–orbit coupling on its heavy atoms can change the masses markedly.", "The moments are held in their order, which a real crystal may have lost at 300 K. Another order, even of nearly the same energy, can halve or double a heavy mass.", "These masses can depend strongly on the U, and with the same U two codes differed by a quarter in one of our tests. Real carriers in such a crystal may hop as small polarons, which are left out.", "Coordinates of k are in the reciprocal axes of the conventional cell.", "The remaining notes are on the crystal's structure and ground state.", "The magnetic orders were compared without spin–orbit coupling, which is strong on Rh, and can change which is lowest.", "r²SCAN+U can choose the wrong magnetic order, or give one to a crystal that really has none."], "caution": "Some of these results are doubtful; see the notes after them.", "values": {"electron_mass_mₑ": 5.7, "electron_masses_by_direction_mₑ": {"in the ab plane": 4.7, "along c": 9.6}, "electron_density_of_states_mass_mₑ": 8.5, "effective_density_of_conduction_states_at_300_K_per_cm3": 6.2e+20, "conduction_bottom_at": "near k = (0.43, 0, 0)", "distance_to_the_next_conduction_band_of_its_spin_eV": 0.0, "distance_to_the_conduction_bottom_of_the_other_spin_eV": 1.47, "hole_mass_mₑ": 2.3, "hole_masses_by_direction_mₑ": {"in the ab plane": 1.8, "along c": 4.9}, "hole_density_of_states_mass_mₑ": 4.0, "effective_density_of_valence_states_at_300_K_per_cm3": 2e+20, "valence_top_at": "Γ", "distance_to_the_next_valence_band_of_its_spin_eV": 0.0, "distance_to_the_valence_top_of_the_other_spin_eV": 0.43}, "structure": {"cell": {"a": 4.557, "c": 9.227}, "sites": [["Cr", "2a", 0, 0, 0], ["Rh", "2a", 0, 0, 0.3339], ["Sb", "2a", 0, 0, 0.6668], ["O", "4c", 0.1927, 0.1927, 0.1641], ["O", "4c", 0.1962, 0.1962, 0.5011], ["O", "4c", 0.1945, 0.1945, 0.8354]], "relaxed_in": "r²SCAN+U (U = 1 eV on Cr)", "starting_structure": "a calculated one from the Alexandria database"}, "ground_state": {"method": "r²SCAN+U", "program": "dft", "energy_above_hull_meV_per_atom": 24, "magnetic_order": "ferrimagnetic"}, "notes_on_the_results": {"notes": ["Two bands of one spin meet at the valence top, to within 5 meV.", "HSE06 puts the conduction bottom at X, so the electrons' masses may differ from these.", "HSE06 puts the valence top near k = (0.5, 0.19, 0.5), so the holes' masses may differ from these.", "The gap of these bands, 0.15 eV, is well under HSE06's, 1.32, but HSE06 can overstate the gaps of such compounds, so either may be the nearer.", "The real crystal may be a metal, without these band edges.", "The remaining notes are on the crystal's structure and ground state.", "The crystal has moments on Rh, which has no U, and in our tests on such compounds so narrow a gap in r²SCAN+U was typically a seventh of HSE06's."], "on_the_method": {"known_error": "We have no test on magnets or on bands as narrow as its electrons', whose masses depend strongly on the functional and the U, and whose real carriers often hop as small polarons."}}, "run_times": {"this_property": ["r²SCAN+U single point with band energies, 6 runs (18 atoms, 196 k-points, spin-polarised): from 18 s (bands at 40 k-points) to 75 s (bands at 320 k-points) on 16 vCPUs (AMD EPYC), summing to 5.0 min.", "r²SCAN+U single point with band energies (18 atoms, 196 k-points, bands at 2 k-points, spin-polarised): 43 s on 4 vCPUs (AMD EPYC).", "BoltzTraP2, band interpolation and Boltzmann transport (18 atoms, 7 bands, 489 irreducible k-points): 23 s on 4 vCPUs (AMD EPYC).", "Together these used 84 vCPU-minutes."]}}